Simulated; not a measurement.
{"formula": "CaNi2Sn", "space_group": "R-3m", "property": "electric field gradients and quadrupole couplings", "method": {"name": "r²SCAN", "program": "our DFT code", "known_error": "In our tests on 74 crystals, 83 quadrupole couplings of various elements lay typically 10% from the measured ones, and within 25% four times in five, though small ones can be far off."}, "notes": ["The gradients are for atoms at rest. Vzz is the tensor's principal value of largest size. A coupling is the size of eQVzz/h, for the isotope's tabulated quadrupole moment Q (Stone, IAEA, INDC(NDS)-0833, 2021).", "Spin–orbit coupling is left out, which can move the gradients at and beside Sn. In our tests it moved some heavy elements' by next to nothing, and Bi's in Bi₂Se₃ by over half.", "The gradient at Ni is less sure than the known error says. In our repeats of gradients over 0.3 × 10²¹ V/m² that passed our other checks, our DFT code's and VASP's sizes differed by over a quarter at 17 of 48 sites of Ni and 12 of 44 of Ir, against 4% of all others."], "caution": "Some of these results are doubtful; see the notes after them.", "values": {"sites": {"Ca": {"Vzz_1e21_V_per_m2": -3.76, "asymmetry": 0.0, "Vzz_axis": "along c (towards a neighbouring Ni)", "isotope": "43Ca", "quadrupole_coupling_size_MHz": 3.71, "highest_NQR_line_MHz": 0.795}, "Ni": {"Vzz_1e21_V_per_m2": 3.36, "asymmetry": 0.0, "isotope": "61Ni", "quadrupole_coupling_size_MHz": 13.2, "highest_NQR_line_MHz": 6.59}, "Sn": {"Vzz_1e21_V_per_m2": 24.1, "asymmetry": 0.0}}}, "structure": {"cell": {"a": 4.322, "c": 14.687}, "sites": [["Ca", "3a", 0, 0, 0], ["Ni", "6c", 0, 0, 0.1888], ["Sn", "3b", 0, 0, 0.5]], "relaxed_in": "r²SCAN", "starting_structure": "a calculated one from the Alexandria database"}, "ground_state": {"method": "r²SCAN", "program": "our DFT code", "energy_above_hull_meV_per_atom": 49, "magnetic_order": "none"}, "notes_on_the_results": {"notes": ["At Ni and Sn, a coarser mesh of k-points may change the gradient by up to a quarter, or by 0.04 × 10²¹ V/m² where it is small.", "The remaining notes are on the crystal's structure and ground state.", "Another structure of this formula, one from Alexandria in space group Pmma, lies 5 meV per atom below the crystal."]}, "run_times": {"this_property": ["Our DFT code, r²SCAN single point with electric field gradients (4 atoms, 16,000 k-points): 18 s on 16 vCPUs (AMD EPYC).", "Our DFT code, r²SCAN single point with electric field gradients (4 atoms, 5,400 k-points): 36 s on 4 vCPUs (AMD EPYC).", "Together these used 7.2 vCPU-minutes."]}}